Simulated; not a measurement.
{"formula": "NbON", "space_group": "Fdd2", "property": "refractive index and optical absorption", "method": {"name": "r²SCAN by independent particles, moved to HSE06's gap, without excitons, local fields, phonons or spin–orbit coupling", "program": "dft", "known_error": "In our tests on 54 crystals with direct gaps over 1.2 eV, it missed the refractive index measured below the gap by 3% on average, while Abbe numbers were about a quarter too high, and absorption near the edge was often only half the measured."}, "notes": ["The onsets share the error of HSE06's gap. In our tests on 25 oxides of early transition metals to which it gave 2 to 4 eV, HSE06 missed the measured gap, mostly an edge of absorption, by 0.4 eV on average, and was usually too wide.", "The remaining notes are on the crystal's structure and ground state.", "The gap in r²SCAN is typically 20 to 30% too narrow, by our tests."], "structure": {"cell": {"a": 8.153, "b": 10.002, "c": 6.361}, "sites": [["Nb", "16b", 0.0502, 0.2265, 0], ["O", "16b", 0.091, 0.1492, 0.2861], ["N", "16b", 0.0293, 0.1251, 0.7184]], "relaxed_in": "r²SCAN", "starting_structure": "a calculated one from the Alexandria database"}, "values": {"refractive_index_at_long_wavelengths": 2.97, "electronic_permittivity": 8.85, "refractive_index_at_589_nm": 3.29, "refractive_index_at_589_nm_by_polarisation": {"along a": 3.14, "along b": 3.48, "along c": 3.24}, "birefringence_at_long_wavelengths": 0.183, "birefringence_at_589_nm": 0.338, "abbe_number": null, "onset_of_direct_absorption_at_1_per_μm_eV": 2.32, "onset_above_band_gap_eV": 0.16, "onset_of_direct_absorption_at_10_per_μm_eV": 2.91, "direct_absorption_at_589_nm_per_μm": 0, "efficiency_of_an_ideal_solar_cell_0.5_μm_thick_by_direct_absorption_percent": 15.5}, "ground_state": {"method": "r²SCAN", "program": "dft", "energy_above_hull_meV_per_atom": 71, "magnetic_order": "none"}, "notes_on_the_results": {"notes": ["Every transition is moved up by 0.72 eV, which makes the least direct gap 2.20 eV, as in HSE06. The band gap in HSE06 is 2.16 eV, and without phonons nothing is absorbed between the two.", "The transition across r²SCAN's least direct gap, at Γ, is weak: its Kane energy 2|p|²/m is 0.17 eV, as a mean over polarisations (0.52 along a, 0.00 along b and 0.00 along c). The first transition at that point whose mean Kane energy is 1 eV or more lies 0.13 eV higher.", "Some polarisation reaches 1 per μm at 2.26 eV, and at 2.47 eV all of them do, a spread of 0.21 eV. By axis, it is first reached at 2.26 eV along a, 2.31 eV along b and 2.47 eV along c.", "Up to 9 eV, the mean ε₂, smoothed, has peaks of 11 at 4.5 eV and 10 at 8.0 eV.", "The mean index rises by 0.3020 from 656 to 486 nm, for an Abbe number of 7.6, which doesn't count, since the crystal absorbs at or near those wavelengths.", "Sunlight (AM1.5G) offers 11.3 mA/cm² above the band gap of 2.16 eV, of which a film 500 nm thick on a mirror, with no reflection at its front, absorbs 9.1. With only the radiative loss of a perfect absorber with that gap, a film's efficiency would be 15.5%.", "The remaining notes are on the crystal's structure and ground state.", "The crystal lies 71 meV per atom above another structure of this formula, a measured one (COD 1525453) in space group P2_1/c."]}, "run_times": {"this_property": ["HSE06 single point with band energies (12 atoms, 147 k-points, bands at 6 k-points): 1.7 min on 16 vCPUs (Intel Xeon).", "r²SCAN single point with independent-particle optics, 2 runs (12 atoms, 144 k-points): 28 s (1 k-point for the optics, 36 empty bands) and 8.4 min (52 empty bands) on 4 vCPUs (AMD EPYC).", "Together these used 63 vCPU-minutes."]}}